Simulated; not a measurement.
{"formula": "LiUO2(PO4)·4H2O", "space_group": "P4/n", "property": "band gap", "method": {"name": "HSE06, without phonons or spin–orbit coupling, but for the values that name the coupling", "program": "dft"}, "notes": ["HSE06's band edges were sought on its k-mesh, at points where the ground state's bands lie at or near their edges, and where its own levels pointed to a narrower gap. So a place that symmetry doesn't fix is usually taken from those bands, and is only rough.", "The change that spin–orbit coupling makes to the gap is from HSE06 made self-consistent with it.", "Coordinates of k are in the reciprocal axes of the conventional cell."], "structure": {"origin_choice": 2, "cell": {"a": 6.874, "c": 8.987}, "sites": [["Li", "2a", 0.25, 0.75, 0], ["U", "2c", 0.25, 0.25, 0.3989], ["H", "8g", 0.0807, 0.1058, 0.8838], ["H", "8g", 0.0761, 0.8348, 0.2293], ["P", "2b", 0.25, 0.75, 0.5], ["O", "2c", 0.25, 0.25, 0.2003], ["O", "2c", 0.25, 0.25, 0.5973], ["O", "8g", 0.0308, 0.8063, 0.1284], ["O", "8g", 0.0798, 0.6924, 0.6021]], "relaxed_in": "r²SCAN+rVV10", "starting_structure": "a measured one from the Crystallography Open Database"}, "values": {"band_gap_eV": 4.86, "gap_type": "direct", "valence_top_at": "near k = (0.25, 0.25, 0)", "conduction_bottom_at": "near k = (0.25, 0.25, 0)", "least_direct_gap_eV": 4.86, "band_gap_with_spin_orbit_eV": 4.55, "least_direct_gap_with_spin_orbit_eV": 4.55}, "ground_state": {"method": "r²SCAN+rVV10", "program": "dft", "energy_above_hull_meV_per_atom": 0, "band_gap_eV": 2.89, "band_gap_with_spin_orbit_eV": 2.59, "magnetic_order": "none"}, "notes_on_the_results": {"notes": ["The conduction bands are as low at Γ, to within 0.01 eV.", "A uranyl group also absorbs light from about 2.5 eV (Skrodzki et al., 2018, Sci. Rep. 8, 11629), by an excitation within the group, which a band gap leaves out."]}, "run_times": {"this_property": ["HSE06 single point (42 atoms, 32 k-points): 1.8 min on 16 vCPUs (AMD EPYC).", "HSE06 single point with band energies (42 atoms, 8 k-points, bands at 3 k-points): 97 s on 16 vCPUs (AMD EPYC).", "HSE06+SOC single point with band energies (42 atoms, 8 k-points, bands at 3 k-points): 4.8 min on 32 vCPUs (AMD EPYC).", "Together these used 3.4 vCPU-hours."]}}